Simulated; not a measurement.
{"material": "amorphous SiO₂/largely crystalline HfO₂ with an oxide layer of 50% Ba and 50% Ga", "family": "dipole layers between amorphous silica and largely crystalline hafnia", "design": {"dopant": "Ga", "codopant": "Ba", "share": 50}, "added_cations_1e14_per_cm2": {"Ba": 3.63, "Ga": 3.63}, "method": "Learned potentials made this structure. NEP89 quenched the two films, and PET-MAD relaxed them, and then, with every mass set to 25 u, melted the middle of the stack at 5000 K, held it at 3200 K for 4.5 ps, cooled it to 1400 K in 9 ps and then to 100 K, and relaxed it. r²SCAN at 500 eV (PAW, Γ point, dipole correction) then relaxed it for up to 12 steps, towards 0.12 eV/Å. Atoms tagged 0 stayed where the potentials put them, and those tagged 2 moved as one body. The undoped stacks' and crystalline oxides' values were calculated beforehand in the DFT code, with the same PAW files. A threshold shift is the vacuum step of a blank, which is the same stack with a layer of HfO₂, less this stack's.", "check_against_measurements": "This method missed its check: for six elements, differences between mean shifts were 0.32 V off, where 0.25 was allowed and predicting no change gives 0.44. That supports a large change's direction, and not its size. The other quantities are unchecked. No measured shift was compared for Ba. No measured shift was compared for Ga.", "limits": "There is no silicon channel, gate metal or fixed charge, and the layer was put at the interface by hand. The potentials have no explicit long-range electrostatics. PET-MAD's energies favour large dipoles more than r²SCAN's do, so it probably exaggerates differences between layers. The slab's free faces can set its gap. The melt's height is fixed by an assumed volume for each oxide, which the added thickness mostly repeats.", "note": "This is one small glass. Its step scatters from glass to glass by 0.6 to 1.2 V, depending on the layer, so only the mean of many is a prediction. A state's shares are as the DFT code divides it among the atoms, and another division would give other shares.", "zero_of_the_shifts": "The blank only adds HfO₂ to HfO₂, which should shift nothing, yet its vacuum step lies 0.26 ± 0.05 V from that of the stack with no layer, for an unknown cause. So the zero of these shifts is unsure by about that much, and those from the blank were mostly more negative than the measured ones.", "threshold_shift_of_all_cells_V": {"mean": -0.695, "standard_error": 0.082, "cells": 128, "mean_from_the_stack_with_no_layer": -0.43}, "r2SCAN": {"vacuum_step_hafnia_less_silica_eV": 0.446, "slab_gap_eV": 3.365, "highest_filled_state_shares": {"O": 0.96, "Si": 0.0, "Hf": 0.04, "Ba": 0.0, "Ga": 0.0}, "lowest_empty_state_shares": {"O": 0.61, "Si": 0.36, "Hf": 0.0, "Ba": 0.02, "Ga": 0.0}, "threshold_shift_V": -1.712, "largest_force_left_eV_per_angstrom": 0.109, "dopants": {"Ba": {"effective_coordination_number": 4.61, "oxygen_bond_angstrom": 2.639, "share_of_its_oxygens_on_Si": 0.7, "share_of_its_oxygens_on_Hf": 0.5}, "Ga": {"effective_coordination_number": 4.13, "oxygen_bond_angstrom": 1.858, "share_of_its_oxygens_on_Si": 0.21, "share_of_its_oxygens_on_Hf": 0.79}}, "Si_O_Si_bridges": 43, "oxygens_on_one_Si": 10, "O_O_bonds": 0}, "structure_from_the_learned_potentials": {"cell_angstrom": [10.5, 10.5, 29.0], "elements": "O O Si O O O O O O Si Si O Si Si Si O O O Si O O O Si O O O Si Si O O Si O O O Si O Si O O Si O O O O O Si O Si O Si Si O O Si Si Si O O O O O Si O O O O Si Si O O O O Hf O O Hf Hf O O Hf O O O Hf O O O O O O O O O Hf O O O Hf Hf O O Hf O Hf O O Hf O Hf O Hf O O O Hf O Hf Hf O O O O O Hf Hf O Hf Hf Hf Hf O O O O O O Hf O O O O Hf O O Ba O O Ga Ga Ba O Ba O Ga O O O O Ba O Ga O", "tags": "011110111000001011111011111000010110111000100010011000110110111011010101211221211111222112112222112221111222212121111222221121121111112211222222111111111111111111", "positions_angstrom": [[4.499, 5.243, 7.986], [2.408, 3.13, 9.194], [5.097, 3.628, 11.842], [4.653, 1.261, 15.928], [2.115, 7.863, 11.027], [5.368, 9.921, 7.816], [6.278, 4.571, 12.214], [9.162, 0.212, 9.721], [0.709, 8.749, 13.834], [0.792, 3.009, 8.637], [7.914, 2.068, 6.363], [8.447, 5.785, 8.496], [2.76, 0.124, 5.622], [0.438, 2.083, 5.852], [9.0, 6.9, 9.571], [2.792, 8.955, 5.209], [1.841, 5.404, 11.892], [7.91, 7.324, 10.762], [10.02, 8.106, 12.961], [6.992, 10.021, 11.584], [1.039, 9.774, 9.509], [0.823, 3.657, 5.468], [1.567, 6.342, 10.603], [5.999, 1.079, 9.781], [9.432, 8.283, 8.854], [8.006, 1.986, 11.199], [1.358, 1.202, 12.487], [3.788, 9.513, 8.01], [1.086, 4.467, 7.918], [6.609, 2.054, 5.358], [2.963, 7.455, 6.04], [10.458, 6.276, 10.17], [4.731, 3.863, 5.732], [5.52, 2.005, 12.042], [3.5, 4.454, 9.166], [4.02, 1.155, 5.204], [2.21, 4.094, 12.794], [8.404, 8.414, 13.158], [5.886, 7.846, 12.616], [8.201, 5.135, 7.039], [9.337, 1.757, 5.609], [6.716, 5.608, 6.47], [10.359, 1.082, 11.861], [8.079, 3.522, 7.067], [2.84, 0.066, 7.242], [6.01, 0.874, 8.232], [4.499, 3.956, 10.345], [5.057, 2.26, 5.89], [9.622, 5.495, 6.269], [9.442, 1.511, 10.617], [6.602, 1.071, 11.261], [3.342, 8.028, 7.517], [1.396, 0.926, 5.162], [5.08, 5.308, 6.457], [2.252, 9.446, 10.516], [7.22, 8.413, 12.002], [7.493, 1.018, 7.553], [2.263, 10.477, 11.793], [3.84, 3.946, 12.909], [1.676, 6.366, 6.056], [2.607, 5.792, 9.519], [6.246, 1.164, 15.579], [10.15, 2.749, 9.771], [4.261, 6.503, 5.659], [3.585, 9.586, 9.638], [10.126, 8.745, 11.399], [0.707, 5.04, 6.406], [10.028, 9.367, 9.904], [0.707, 1.94, 7.434], [1.755, 2.726, 12.045], [5.08, 1.998, 7.503], [6.565, 2.65, 14.899], [9.07, 4.778, 22.299], [5.407, 4.642, 20.139], [5.624, 9.611, 20.23], [3.818, 2.192, 23.404], [7.318, 2.192, 23.406], [1.428, 6.309, 16.432], [5.567, 6.141, 23.779], [0.764, 8.533, 16.025], [2.004, 1.165, 16.816], [10.41, 6.577, 18.914], [5.589, 5.823, 16.37], [0.471, 8.278, 19.822], [0.314, 8.915, 22.023], [9.071, 3.336, 23.828], [3.818, 8.914, 22.02], [3.517, 10.021, 18.217], [8.426, 1.816, 19.199], [3.822, 6.192, 21.821], [9.104, 9.052, 20.189], [2.376, 7.259, 19.416], [7.312, 8.913, 22.021], [9.063, 10.027, 22.306], [7.316, 6.194, 21.821], [9.064, 0.892, 23.779], [2.228, 2.061, 19.621], [8.976, 5.215, 18.558], [5.566, 10.03, 22.309], [7.323, 3.664, 22.013], [2.067, 3.334, 23.822], [0.271, 2.836, 19.838], [0.101, 1.018, 18.832], [5.672, 5.656, 18.308], [9.214, 4.233, 20.234], [0.319, 6.195, 21.819], [5.571, 4.78, 22.298], [5.567, 0.896, 23.785], [0.315, 7.437, 23.409], [5.064, 2.148, 18.952], [3.817, 7.438, 23.409], [1.99, 9.718, 20.23], [9.062, 8.582, 23.833], [5.204, 7.535, 18.832], [8.178, 3.404, 15.902], [7.539, 6.62, 18.786], [7.217, 8.489, 19.627], [0.317, 2.191, 23.403], [2.066, 6.138, 23.775], [3.821, 3.662, 22.011], [2.066, 0.892, 23.776], [0.314, 0.944, 21.82], [7.684, 9.434, 17.975], [8.963, 0.487, 17.731], [7.313, 7.438, 23.41], [1.947, 4.487, 20.201], [10.442, 5.584, 15.015], [2.066, 10.026, 22.304], [3.846, 8.728, 19.693], [1.742, 5.614, 18.39], [3.634, 4.699, 18.155], [0.35, 4.04, 18.228], [7.205, 4.051, 17.88], [9.715, 7.402, 15.544], [3.824, 0.944, 21.822], [2.066, 8.581, 23.832], [3.801, 3.378, 19.802], [10.057, 10.192, 16.039], [7.314, 0.944, 21.822], [0.319, 3.664, 22.009], [5.564, 8.585, 23.838], [2.07, 4.778, 22.298], [9.067, 6.14, 23.777], [5.569, 3.338, 23.824], [3.544, 7.913, 13.455], [1.637, 4.433, 14.26], [7.188, 1.471, 16.959], [0.569, 1.212, 15.663], [6.796, 2.385, 18.726], [7.19, 7.962, 15.635], [10.158, 6.478, 13.11], [4.093, 3.857, 15.624], [6.599, 10.285, 14.922], [1.873, 0.47, 18.674], [9.628, 2.145, 16.336], [1.407, 1.179, 14.068], [9.093, 5.132, 16.533], [2.77, 9.049, 15.592], [8.603, 4.624, 11.94], [0.704, 9.053, 18.019], [3.441, 0.019, 16.42], [9.182, 4.093, 14.312]]}, "structure_after_r2SCAN": {"cell_angstrom": [10.5, 10.5, 29.0], "elements": "O O Si O O O O O O Si Si O Si Si Si O O O Si O O O Si O O O Si Si O O Si O O O Si O Si O O Si O O O O O Si O Si O Si Si O O Si Si Si O O O O O Si O O O O Si Si O O O O Hf O O Hf Hf O O Hf O O O Hf O O O O O O O O O Hf O O O Hf Hf O O Hf O Hf O O Hf O Hf O Hf O O O Hf O Hf Hf O O O O O Hf Hf O Hf Hf Hf Hf O O O O O O Hf O O O O Hf O O Ba O O Ga Ga Ba O Ba O Ga O O O O Ba O Ga O", "tags": "011110111000001011111011111000010110111000100010011000110110111011010101211221211111222112112222112221111222212121111222221121121111112211222222111111111111111111", "positions_angstrom": [[4.499, 5.243, 7.986], [2.414, 3.119, 9.168], [5.133, 3.608, 11.808], [4.773, 1.207, 15.783], [2.141, 7.841, 11.005], [5.368, 9.921, 7.816], [6.33, 4.551, 12.128], [9.226, 0.223, 9.682], [0.796, 8.748, 13.754], [0.792, 3.009, 8.637], [7.914, 2.068, 6.363], [8.447, 5.785, 8.496], [2.76, 0.124, 5.622], [0.438, 2.083, 5.852], [9.025, 6.91, 9.552], [2.792, 8.955, 5.209], [1.863, 5.365, 11.852], [7.947, 7.345, 10.734], [10.085, 8.115, 12.912], [7.028, 10.012, 11.555], [1.087, 9.73, 9.444], [0.823, 3.657, 5.468], [1.583, 6.327, 10.588], [6.036, 1.08, 9.775], [9.454, 8.28, 8.811], [8.036, 1.966, 11.196], [1.412, 1.196, 12.456], [3.788, 9.513, 8.01], [1.086, 4.467, 7.918], [6.609, 2.054, 5.358], [2.963, 7.455, 6.04], [10.481, 6.27, 10.133], [4.731, 3.863, 5.732], [5.535, 1.988, 12.026], [3.508, 4.441, 9.162], [4.02, 1.155, 5.204], [2.263, 4.074, 12.759], [8.479, 8.436, 13.116], [5.958, 7.82, 12.602], [8.201, 5.135, 7.039], [9.337, 1.757, 5.609], [6.716, 5.608, 6.47], [10.4, 1.085, 11.854], [8.079, 3.522, 7.067], [2.84, 0.066, 7.242], [6.01, 0.874, 8.232], [4.518, 3.924, 10.312], [5.057, 2.26, 5.89], [9.622, 5.495, 6.269], [9.472, 1.498, 10.62], [6.63, 1.06, 11.262], [3.342, 8.028, 7.517], [1.396, 0.926, 5.162], [5.08, 5.308, 6.457], [2.27, 9.418, 10.498], [7.276, 8.416, 11.99], [7.493, 1.018, 7.553], [2.29, 10.476, 11.739], [3.892, 3.946, 12.876], [1.676, 6.366, 6.056], [2.621, 5.778, 9.501], [6.373, 1.144, 15.45], [10.159, 2.754, 9.771], [4.261, 6.503, 5.659], [3.612, 9.568, 9.63], [10.176, 8.759, 11.346], [0.707, 5.04, 6.406], [10.07, 9.362, 9.853], [0.707, 1.94, 7.434], [1.814, 2.713, 11.997], [5.08, 1.998, 7.503], [6.662, 2.646, 14.798], [9.189, 4.904, 22.179], [5.539, 4.701, 20.025], [5.742, 9.659, 20.114], [3.938, 2.317, 23.285], [7.438, 2.318, 23.287], [1.52, 6.36, 16.317], [5.687, 6.266, 23.66], [0.842, 8.549, 15.958], [2.135, 1.204, 16.732], [10.512, 6.626, 18.82], [5.685, 5.818, 16.25], [0.577, 8.324, 19.744], [0.434, 9.04, 21.903], [9.19, 3.462, 23.709], [3.937, 9.04, 21.9], [3.632, 10.046, 18.118], [8.508, 1.815, 19.096], [3.942, 6.318, 21.701], [9.214, 9.137, 20.069], [2.476, 7.322, 19.312], [7.432, 9.039, 21.902], [9.182, 10.152, 22.186], [7.436, 6.32, 21.701], [9.183, 1.018, 23.659], [2.352, 2.138, 19.529], [9.099, 5.256, 18.45], [5.685, 10.156, 22.189], [7.442, 3.79, 21.893], [2.187, 3.459, 23.703], [0.391, 2.893, 19.754], [0.237, 1.075, 18.748], [5.786, 5.693, 18.192], [9.32, 4.273, 20.122], [0.438, 6.32, 21.7], [5.69, 4.906, 22.178], [5.686, 1.021, 23.666], [0.434, 7.563, 23.289], [5.14, 2.254, 18.75], [3.936, 7.564, 23.289], [2.107, 9.786, 20.12], [9.182, 8.708, 23.714], [5.314, 7.565, 18.732], [8.269, 3.398, 15.821], [7.65, 6.648, 18.669], [7.327, 8.511, 19.546], [0.436, 2.317, 23.283], [2.185, 6.264, 23.656], [3.94, 3.788, 21.891], [2.186, 1.017, 23.656], [0.434, 1.069, 21.7], [7.781, 9.428, 17.881], [9.091, 0.476, 17.69], [7.432, 7.564, 23.29], [2.076, 4.574, 20.093], [10.518, 5.596, 14.941], [2.185, 10.151, 22.184], [3.967, 8.764, 19.604], [1.855, 5.678, 18.294], [3.741, 4.765, 18.056], [0.48, 4.091, 18.131], [7.324, 4.057, 17.763], [9.798, 7.418, 15.446], [3.943, 1.069, 21.702], [2.185, 8.707, 23.712], [3.918, 3.456, 19.707], [10.146, 10.219, 15.948], [7.433, 1.07, 21.703], [0.438, 3.789, 21.889], [5.683, 8.711, 23.718], [2.189, 4.903, 22.178], [9.186, 6.266, 23.658], [5.688, 3.464, 23.704], [3.614, 7.818, 13.464], [1.703, 4.408, 14.226], [7.306, 1.441, 16.835], [0.665, 1.239, 15.62], [6.894, 2.394, 18.599], [7.294, 7.983, 15.604], [10.222, 6.488, 13.021], [4.173, 3.771, 15.611], [6.738, 10.287, 14.76], [2.014, 0.542, 18.597], [9.739, 2.18, 16.289], [1.516, 1.168, 14.029], [9.193, 5.136, 16.429], [2.841, 9.053, 15.522], [8.662, 4.624, 11.895], [0.757, 9.09, 17.93], [3.535, 0.022, 16.328], [9.272, 4.088, 14.219]]}, "run_times": ["melt and quench of 2 cells with the learned potential PET-MAD, 64 runs (162 atoms): 2,363 to 5,085 s each on 4 vCPUs (AMD EPYC, Intel Xeon).", "r²SCAN relaxation, 128 runs (162 atoms): 105 to 721 s each on 16 vCPUs (AMD EPYC, Intel Xeon).", "HSE06 single point, 4 runs (162 atoms): 420 to 1,134 s each on 16 vCPUs (AMD EPYC, Intel Xeon)."]}